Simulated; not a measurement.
{"material": "Pbcn W₂C(101) on Pnma ZrGe(001)", "family": "joints between two conductors", "design": {"substrate": "ZrGe", "film": "W2C", "fit": 1}, "method": "One abrupt interface between two stoichiometric slabs in vacuum, at 0 K, with the film strained to the substrate. Indices are on the axes of each space group's standard setting. Each crystal was relaxed beforehand in r²SCAN+rVV10 in VASP. The learned potential PET-MAD ranked its faces and endings, and with D3 chose the arrangement, and but for magnetic metals and some other magnets set the film's thinning and inner displacements and each slab's far face, which DFT holds as they are. r²SCAN+rVV10 in our DFT code (PAW, 480 eV, dipole correction) relaxed up to 6 Å on each side of the interface, and the same atoms of each slab alone, for up to three pairs of endings. The values are those of the pair with the highest work of separation less the cost of its two cuts, which is the potential's less what the bare slabs gain in DFT.", "check_against_measurements": {"summary": "The works were compared with published values for 30 pairs. The 6 pairs of solid elements, whose values rest on estimated surface energies, were 0.27 J/m² off (root mean square), but the 24 of a metal on a carbide, nitride or boride, mostly measured as liquid drops and then raised by 28% (the median by which the solid metals' calculated surface energies exceed their liquids' measured surface tensions), were 1.3 J/m² too high on average, and their differences hardly beat predicting none (1.15 against 1.26 J/m²). The work functions of 41 faces, nearly all of elements, were 0.31 eV off, and 0.11 eV too low on average. Works between other compounds, and the distance, are unchecked. About a fifth of the library was added after this comparison: most of its magnets, ordered alloys and semimetals, every crystal of over 24 atoms, and those with Pr, Nd or a noble gas.", "properties": {"work of separation": {"bar": "missed, with an error in a change of 1.18 J/m², against a bar of 0.45 and 1.44 for predicting no change", "least_change_taken_as_resolved": "1.45 J/m²"}, "contact potential": {"bar": "missed, with an error in a change of 0.41 eV, against a bar of 0.30 and 0.82 for predicting no change", "least_change_taken_as_resolved": "0.45 eV"}}}, "warnings": ["Nothing tests how far the two crystals would react in time, or whether this interface could be grown. Other faces, endings or oxygen contents can give very different values."], "substrate": {"formula": "ZrGe", "space_group": "Pnma", "lattice_lengths_A": [7.081, 3.903, 5.399], "face": "(001)", "cells_in_the_ending": 1, "outer_planes_before_relaxing": "ZrGe, ZrGe at 1.2 Å, ZrGe at 2.8 Å", "on_the_relaxed_bare_face": "each element's outermost atom lies at a depth of 0.0 Å for Ge and 0.1 Å for Zr", "bare_work_function_eV": 3.87}, "film": {"formula": "W2C", "space_group": "Pbcn", "lattice_lengths_A": [4.705, 6.063, 5.194], "face": "(101)", "cells_in_the_ending": 1, "outer_planes_before_relaxing": "W, W₂ at 1.2 Å, WC₂ at 1.5 Å, W at 1.7 Å (the cut goes through a plane of W₂, and leaves it partly filled, with W)", "on_the_relaxed_bare_face": "each element's outermost atom lies at a depth of 0.0 Å for W and 0.7 Å for C", "note": "The lattice lengths are the unstrained crystal's, and the bare levels the strained film's.", "bare_work_function_eV": 4.27}, "fit": "2 cells of W₂C(101) on 3 of ZrGe(001), with [10-1] along [100], in 82.9 Å² and 144 atoms; the film is strained by +1.0% and −3.5% in the plane and +1.5% along its normal", "values": {"work_of_separation_J_per_m2": 3.66, "shortest_distance_across_A": 2.35, "contact_potential_eV": 0.4}, "standard_errors": {"work_of_separation_J_per_m2": 0.03, "contact_potential_eV": 0.16, "shortest_distance_across_A": 0.09}, "definitions": {"work_of_separation_J_per_m2": "The energy to part the interface into two relaxed slabs, with the film still strained.", "shortest_distance_across_A": "The shortest distance between an atom of the substrate and one of the film.", "contact_potential_eV": "The film's work function less the substrate's, on the bare faces that join.", "standard_errors": "Rough allowances for tied endings, a field in a slab, charge in r²SCAN's bands or a semimetal's gap on the k-mesh. They aren't statistical, and leave out the method's own error."}, "search": ["the learned potential PET-MAD, with D3's dispersion, relaxed 48 placings of 3 pairs of endings, and has a work of separation of 3.81 J/m² for this one", "ZrGe ends, before relaxing and in one cell of its face, in ZrGe, ZrGe at 1.2 Å, ZrGe at 2.8 Å", "W₂C ends, before relaxing and in one cell of its face, in W, W₂ at 1.2 Å, WC₂ at 1.5 Å, W at 1.7 Å (the cut goes through a plane of W₂, and leaves it partly filled, with W)"], "other_endings": ["in the same DFT with W₂C ending in W₂, WC₂ at 0.4 Å, W at 0.6 Å, W₂ at 1.8 Å, which ranks 0.01 J/m² behind: contact potential +0.72 eV and work of separation 3.60 J/m², with a bare work function of 4.59 eV for W₂C and C–Zr nearest across (its joined cell's furthest atom, of Ge, moved 0.54 Å)", "in the same DFT with W₂C ending in WC₂, W₂ at 0.5 Å, W₂ at 1.7 Å, WC₂ at 2.1 Å (the cut goes through a plane of W₂C₂, and leaves it partly filled, with WC₂), which ranks 0.46 J/m² behind: contact potential +0.69 eV and work of separation 3.21 J/m², with a bare work function of 4.56 eV for W₂C and C–Zr nearest across (its joined cell's furthest atom, of Ge, moved 1.29 Å; less sure, for a rearranged joined cell)", "another pair of endings ties with the first, in this ranking or in the potential's alone, so its values could have come first"], "bonding": "shortest distance across 2.35 Å (C–Zr, the film's atom first); contacts within 1.17 times their covalent radii and 0.7 Å of both atoms' shortest: C–Zr 2.4 per nm² at 2.35–2.60 Å, W–Ge 10.9 per nm² at 2.48–2.91 Å, W–Zr 10.9 per nm² at 2.83–3.18 Å", "structure": {"cell_A": [[0.0, 7.081, 0.0], [-11.708, 0.0, 0.0], [0.0, 0.0, 38.4]], "symbols": "Zr Ge Ge Zr Zr Ge Ge Zr Zr Ge Ge Zr Zr Ge Ge Zr Zr Ge Ge Zr Zr Ge Ge Zr Zr Ge Ge Zr Zr Ge Ge Zr Zr Ge Ge Zr Zr Ge Ge Zr Zr Ge Ge Zr Zr Ge Ge Zr Zr Ge Ge Zr Zr Ge Ge Zr Zr Ge Ge Zr W C C W W W W C C W W W W C C W W W W C C W W W W C C W W W W C C W W W W C C W W W W C C W W W W C C W W W W C C W W W W C C W W W W C C W W W W C C W W W W C C W W W", "substrate_atoms": 60, "positions_from_the_learned_potential_A": [[-6.83, 2.12, 6.71], [-4.87, 0.28, 6.64], [-4.87, 3.96, 7.24], [-6.83, 5.83, 7.81], [-4.88, 1.3, 9.25], [-6.83, 3.26, 9.3], [-6.83, 6.76, 10.4], [-4.88, 4.81, 10.5], [-6.83, 2.29, 11.92], [-4.88, 0.34, 12.03], [-4.88, 3.88, 13.09], [-6.83, 5.83, 13.2], [-4.88, 1.29, 14.58], [-6.84, 3.24, 14.69], [-6.74, 6.77, 15.79], [-4.86, 4.78, 15.93], [-6.68, 2.28, 17.22], [-4.89, 0.34, 17.75], [-4.79, 3.84, 18.59], [-6.92, 5.72, 18.65], [-2.92, 2.12, 6.71], [-0.97, 0.28, 6.64], [-0.97, 3.96, 7.24], [-2.92, 5.83, 7.81], [-0.97, 1.3, 9.25], [-2.93, 3.26, 9.3], [-2.92, 6.76, 10.4], [-0.97, 4.81, 10.5], [-2.93, 2.29, 11.92], [-0.98, 0.34, 12.03], [-0.98, 3.88, 13.09], [-2.93, 5.83, 13.2], [-0.98, 1.25, 14.61], [-2.91, 3.23, 14.7], [-3.01, 6.78, 15.78], [-0.99, 4.83, 15.91], [-3.02, 2.27, 17.25], [-0.95, 0.3, 17.35], [-1.04, 3.79, 18.39], [-2.84, 5.88, 18.65], [-10.73, 2.12, 6.71], [-8.78, 0.28, 6.64], [-8.78, 3.96, 7.24], [-10.73, 5.83, 7.81], [-8.78, 1.3, 9.25], [-10.73, 3.26, 9.3], [-10.73, 6.76, 10.4], [-8.78, 4.81, 10.5], [-10.73, 2.29, 11.92], [-8.78, 0.34, 12.03], [-8.78, 3.88, 13.09], [-10.73, 5.83, 13.2], [-8.76, 1.25, 14.64], [-10.73, 3.18, 14.82], [-10.72, 6.75, 15.77], [-8.76, 4.85, 15.89], [-10.76, 2.23, 17.47], [-8.75, 0.34, 17.45], [-8.72, 3.7, 18.27], [-10.65, 5.77, 18.76], [-0.22, 2.05, 31.55], [-1.55, 0.55, 31.76], [-0.11, 4.1, 31.61], [-0.18, 6.1, 31.22], [-2.96, 6.37, 31.03], [-1.71, 4.09, 30.11], [-4.62, 4.0, 29.96], [-3.14, 2.6, 29.92], [-4.62, 6.13, 29.77], [-4.61, 1.19, 29.59], [-1.69, 1.16, 29.59], [-3.15, 5.97, 28.33], [-0.23, 5.96, 28.27], [-1.7, 4.49, 28.05], [-0.2, 0.97, 28.06], [-0.2, 3.06, 27.78], [-3.12, 3.01, 27.71], [-1.69, 0.84, 26.56], [-4.61, 0.8, 26.53], [-3.13, 6.44, 26.26], [-4.64, 2.9, 26.26], [-4.61, 5.0, 26.0], [-1.69, 4.96, 25.97], [-3.15, 2.78, 24.78], [-0.21, 2.72, 24.75], [-1.72, 1.29, 24.5], [-0.23, 4.83, 24.5], [-0.21, 6.94, 24.24], [-3.14, 6.88, 24.18], [-1.72, 4.69, 23.01], [-4.63, 4.65, 22.92], [-3.15, 3.2, 22.65], [-4.62, 6.78, 22.71], [-4.72, 1.82, 22.42], [-1.7, 1.73, 22.42], [-3.02, 6.68, 21.36], [-0.25, 6.55, 21.29], [-1.75, 5.1, 20.82], [-0.03, 1.56, 20.92], [-0.14, 3.68, 20.81], [-3.03, 3.49, 20.52], [-1.5, 1.44, 19.61], [-6.07, 2.05, 31.55], [-7.4, 0.55, 31.76], [-5.96, 4.1, 31.61], [-6.04, 6.1, 31.22], [-8.81, 6.37, 31.03], [-7.57, 4.09, 30.11], [-10.47, 4.0, 29.96], [-8.99, 2.6, 29.92], [-10.48, 6.13, 29.77], [-10.46, 1.19, 29.59], [-7.55, 1.16, 29.59], [-9.0, 5.97, 28.33], [-6.08, 5.96, 28.27], [-7.55, 4.49, 28.05], [-6.06, 0.97, 28.06], [-6.05, 3.06, 27.78], [-8.98, 3.01, 27.71], [-7.54, 0.84, 26.56], [-10.47, 0.8, 26.53], [-8.99, 6.44, 26.26], [-10.49, 2.9, 26.26], [-10.47, 5.0, 26.0], [-7.54, 4.96, 25.97], [-8.97, 2.8, 24.85], [-6.04, 2.73, 24.73], [-7.56, 1.29, 24.52], [-6.03, 4.84, 24.49], [-6.06, 6.94, 24.22], [-8.99, 6.88, 24.18], [-7.53, 4.72, 23.04], [-10.49, 4.67, 23.02], [-9.0, 3.25, 22.78], [-10.47, 6.77, 22.72], [-10.48, 1.79, 22.5], [-7.58, 1.77, 22.48], [-8.96, 6.58, 21.25], [-6.16, 6.66, 21.33], [-7.52, 5.12, 20.88], [-6.13, 1.57, 20.81], [-6.07, 3.63, 20.8], [-9.04, 3.74, 20.73], [-7.91, 1.42, 19.73]], "relaxed_positions_A": [[-6.83, 2.12, 6.71], [-4.87, 0.28, 6.64], [-4.87, 3.96, 7.24], [-6.83, 5.83, 7.81], [-4.88, 1.3, 9.25], [-6.83, 3.26, 9.3], [-6.83, 6.76, 10.4], [-4.88, 4.81, 10.5], [-6.83, 2.29, 11.92], [-4.88, 0.34, 12.03], [-4.88, 3.88, 13.09], [-6.83, 5.83, 13.2], [-4.88, 1.25, 14.59], [-6.83, 3.22, 14.72], [-6.79, 6.76, 15.81], [-4.89, 4.8, 15.94], [-6.71, 2.3, 17.26], [-4.91, 0.33, 17.64], [-4.81, 3.86, 18.59], [-6.98, 5.69, 18.69], [-2.92, 2.12, 6.71], [-0.97, 0.28, 6.64], [-0.97, 3.96, 7.24], [-2.92, 5.83, 7.81], [-0.97, 1.3, 9.25], [-2.93, 3.26, 9.3], [-2.92, 6.76, 10.4], [-0.97, 4.81, 10.5], [-2.93, 2.29, 11.92], [-0.98, 0.34, 12.03], [-0.98, 3.88, 13.09], [-2.93, 5.83, 13.2], [-0.99, 1.23, 14.63], [-2.94, 3.22, 14.73], [-2.98, 6.76, 15.8], [-1.01, 4.8, 15.93], [-3.02, 2.3, 17.28], [-0.99, 0.29, 17.39], [-1.06, 3.8, 18.44], [-2.89, 5.9, 18.68], [-10.73, 2.12, 6.71], [-8.78, 0.28, 6.64], [-8.78, 3.96, 7.24], [-10.73, 5.83, 7.81], [-8.78, 1.3, 9.25], [-10.73, 3.26, 9.3], [-10.73, 6.76, 10.4], [-8.78, 4.81, 10.5], [-10.73, 2.29, 11.92], [-8.78, 0.34, 12.03], [-8.78, 3.88, 13.09], [-10.73, 5.83, 13.2], [-8.78, 1.23, 14.65], [-10.74, 3.19, 14.8], [-10.74, 6.74, 15.8], [-8.77, 4.82, 15.9], [-10.82, 2.24, 17.37], [-8.78, 0.35, 17.46], [-8.8, 3.67, 18.29], [-10.67, 5.77, 18.76], [-0.19, 2.05, 31.57], [-1.52, 0.55, 31.79], [-0.08, 4.11, 31.63], [-0.15, 6.11, 31.25], [-2.93, 6.37, 31.06], [-1.68, 4.09, 30.13], [-4.59, 4.01, 29.98], [-3.11, 2.61, 29.95], [-4.6, 6.13, 29.79], [-4.58, 1.19, 29.62], [-1.66, 1.17, 29.61], [-3.12, 5.97, 28.35], [-0.2, 5.96, 28.3], [-1.67, 4.49, 28.07], [-0.17, 0.97, 28.08], [-0.17, 3.06, 27.81], [-3.1, 3.01, 27.73], [-1.66, 0.84, 26.59], [-4.58, 0.8, 26.55], [-3.1, 6.44, 26.29], [-4.61, 2.9, 26.29], [-4.58, 5.0, 26.03], [-1.66, 4.96, 25.99], [-3.11, 2.75, 24.81], [-0.17, 2.7, 24.79], [-1.67, 1.27, 24.52], [-0.2, 4.8, 24.52], [-0.18, 6.91, 24.25], [-3.12, 6.89, 24.2], [-1.69, 4.65, 23.03], [-4.59, 4.62, 23.0], [-3.13, 3.17, 22.68], [-4.58, 6.75, 22.75], [-4.69, 1.8, 22.46], [-1.67, 1.7, 22.45], [-2.98, 6.65, 21.42], [-0.22, 6.54, 21.33], [-1.74, 5.09, 20.87], [-0.03, 1.55, 20.94], [-0.12, 3.69, 20.85], [-3.04, 3.48, 20.55], [-1.52, 1.44, 19.63], [-6.04, 2.05, 31.57], [-7.37, 0.55, 31.79], [-5.93, 4.11, 31.63], [-6.01, 6.11, 31.25], [-8.78, 6.37, 31.06], [-7.54, 4.09, 30.13], [-10.44, 4.01, 29.98], [-8.96, 2.61, 29.95], [-10.45, 6.13, 29.79], [-10.43, 1.19, 29.62], [-7.52, 1.17, 29.61], [-8.97, 5.97, 28.35], [-6.05, 5.96, 28.3], [-7.52, 4.49, 28.07], [-6.03, 0.97, 28.08], [-6.02, 3.06, 27.81], [-8.95, 3.01, 27.73], [-7.51, 0.84, 26.59], [-10.44, 0.8, 26.55], [-8.96, 6.44, 26.29], [-10.47, 2.9, 26.29], [-10.44, 5.0, 26.03], [-7.51, 4.96, 25.99], [-8.94, 2.77, 24.87], [-6.01, 2.71, 24.76], [-7.52, 1.27, 24.54], [-6.01, 4.82, 24.52], [-6.03, 6.92, 24.24], [-8.96, 6.86, 24.2], [-7.5, 4.7, 23.04], [-10.46, 4.64, 23.06], [-8.97, 3.24, 22.81], [-10.43, 6.74, 22.74], [-10.45, 1.77, 22.48], [-7.56, 1.74, 22.49], [-8.92, 6.56, 21.29], [-6.1, 6.62, 21.36], [-7.46, 5.09, 20.91], [-6.1, 1.51, 20.81], [-6.02, 3.56, 20.84], [-8.99, 3.71, 20.76], [-7.95, 1.38, 19.76]], "largest_force_eV_per_A": 0.059}, "run_times": ["structure search with the learned potential PET-MAD and D3 (144 atoms): 259 s on 16 vCPUs (AMD EPYC).", "r²SCAN+rVV10 relaxation of a slab in our DFT code, 7 runs (60 to 144 atoms): 58 to 905 s each on 16 vCPUs (AMD EPYC, Intel Xeon).", "r²SCAN+rVV10 single point of a slab in our DFT code, 3 runs (144 atoms): 360 to 378 s each on 60 vCPUs (Intel Xeon).", "r²SCAN+rVV10 single point of a slab in our DFT code, 4 runs (60 to 84 atoms): 125 to 209 s each on 16 vCPUs (Intel Xeon)."]}